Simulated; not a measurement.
{"formula": "NaNd2RuO6", "space_group": "P2_1/c", "property": "altermagnetism and spin splitting", "method": {"name": "r²SCAN", "program": "our DFT code", "known_error": "Its classing of a given order agreed with a second analysis for all 137 antiferromagnets in our tests, and r²SCAN overstated the largest splitting by 40% in the one metal that we set against photoemission (Yang et al., arXiv:2405.12575)."}, "notes": ["These values belong to the calculated collinear order, which may well not be the real one, and another order would have others.", "A mean splitting is over a k-mesh with points where symmetry allows no splitting, which in our tests made it typically 5% too low, and can hide most of a small one.", "The class leaves out the moments of the 4f electrons that are held in the core, and so holds only while those have no order of their own.", "The remaining notes are on the crystal's structure and ground state.", "Nd is calculated as trivalent, with its 4f electrons held in the core, so their moment and levels are left out. Its PAW file is pslibrary's, regenerated with an added f projector that was set by agreement with VASP.", "r²SCAN can choose the wrong magnetic order, or give one to a crystal that really has none."], "caution": "The crystal's structure or ground state is in some doubt; see the notes after the results.", "structure": {"cell": {"a": 5.501, "b": 5.923, "c": 9.564, "beta": 124.15}, "sites": [["Na", "2a", 0, 0, 0], ["Nd", "4e", 0.2266, 0.0725, 0.7472], ["Ru", "2d", 0.5, 0, 0.5], ["O", "4e", 0.1579, 0.1733, 0.4493], ["O", "4e", 0.2689, 0.7193, 0.4342], ["O", "4e", 0.3844, 0.0463, 0.2686]], "relaxed_in": "r²SCAN", "starting_structure": "a measured one from the Crystallography Open Database"}, "values": {"is_altermagnet_without_4f_moments": true, "largest_spin_moment_within_a_sphere_without_4f_moments_μB": 1.59, "wave_type": "d", "mean_splitting_in_the_top_1_eV_of_filled_states_eV": 0.02, "mean_splitting_in_the_bottom_1_eV_of_empty_states_eV": 0.011, "largest_splitting_in_those_filled_states_eV": 0.122, "is_clearly_below_other_sorts_of_order": null, "best_other_order_less_best_altermagnet_meV_per_magnetic_atom": 0.5}, "ground_state": {"method": "r²SCAN", "program": "our DFT code", "energy_above_hull_meV_per_atom": 0, "magnetic_order_without_4f_moments": "antiferromagnetic"}, "notes_on_the_results": {"notes": ["In the calculated order, spins are parallel out to 5.50 Å, and opposed in all of the Ru–Ru pairs at 5.62 Å and in all at 5.69 Å. The real crystal's pattern can be another.", "It is an altermagnet, of d-wave type. No translation or inversion takes one spin's atoms to the other's, but a twofold screw rotation does. So the two spins' bands are split, with a sign that changes across two surfaces through Γ. Of the orders that were searched, the best that isn't an altermagnet lies 0.5 meV per Ru higher. That compares the best order of each sort on the structure and k-points of the search's rougher runs, and so leaves out what each gains by relaxing. An order that alternates from cell to cell is no altermagnet. For each of the 7 distinct ways to double the cell, the one that is most like this order was also run, with no atom moved from this order's own relaxed structure. The lowest of those, which alternates across the (010) planes, lies 0.6 meV per Ru higher. The energy that is given for the best other order counts the lowest of the doubled cells too.", "The splittings leave out spin–orbit coupling, and are between each band and the same band of the other spin at its k-point. The largest splitting found in the top 1 eV of the filled states is 0.12 eV, between −1.09 and −0.97 eV from the valence top, at a point near k = (0.3, 0.3, −0.18). Bands are paired in order of energy, which understates a splitting where they cross. Here k is in the reciprocal axes of the conventional cell.", "The remaining notes are on the crystal's structure and ground state.", "Without a U, the gap in r²SCAN of a compound with moments on an open d shell can be several times too narrow.", "The ground state leaves out spin–orbit coupling, which is strong on Ru, and can change or remove the moments, and with them the order and any gap."]}, "run_times": {"this_property": ["Our DFT code, r²SCAN single point, 8 runs (spin-polarised): from 21 s (20 atoms, 96 k-points) to 60 s (40 atoms, 48 k-points) on 16 vCPUs (AMD EPYC), summing to 5.6 min."]}}